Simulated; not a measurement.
{"formula": "LiTlOsBr6", "space_group": "P-31c", "property": "altermagnetism and spin splitting", "method": {"name": "r²SCAN+rVV10", "program": "dft", "known_error": "Its classing of a given order agreed with a second analysis for all 137 antiferromagnets in our tests, so it is as sure as the calculated order and structure."}, "notes": ["The values leave out spin–orbit coupling.", "The remaining notes are on the crystal's structure and ground state.", "The ground state's two gaps alone don't show whether spin–orbit coupling has inverted the bands.", "Without a U, the gap in r²SCAN+rVV10 of a compound with moments on an open d shell can be several times too narrow.", "With spin–orbit coupling a gap in r²SCAN+rVV10 is usually too narrow, unless the bands are inverted, so it needn't be nearer the real one than the gap without.", "The magnetic orders were compared without spin–orbit coupling, which is strong on Os, and can change which is lowest.", "r²SCAN+rVV10 can choose the wrong magnetic order, or give one to a crystal that really has none."], "values": {"is_altermagnet": false, "largest_spin_moment_within_a_sphere_μB": 1.2}, "structure": {"cell": {"a": 6.758, "c": 13.608}, "sites": [["Li", "2c", "1/3", "2/3", 0.25], ["Tl", "2b", 0, 0, 0], ["Os", "2d", "2/3", "1/3", 0.25], ["Br", "12i", 0.0205, 0.3847, 0.6425]], "relaxed_in": "r²SCAN+rVV10", "starting_structure": "a calculated one from the Alexandria database"}, "ground_state": {"method": "r²SCAN+rVV10", "program": "dft", "energy_above_hull_meV_per_atom": 64, "magnetic_order": "antiferromagnetic"}, "notes_on_the_results": {"notes": ["In the calculated order, spins are parallel out to 6.76 Å, and opposed in all of the Os–Os pairs at 7.84 Å and in all at 10.35 Å. The real crystal's pattern can be another.", "It isn't an altermagnet, since an inversion takes one spin's atoms to the other's, which makes the two spins' bands the same at every k-point. None of the orders that were searched is one."]}}